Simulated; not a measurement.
{"formula": "AgInS2", "space_group": "R-3m", "property": "Bader charges", "method": {"name": "r²SCAN, with Bader's analysis of the density", "program": "our DFT code", "known_error": "In our tests on over 100 crystals, our DFT code's and VASP's mean charges of an element differed by 0.01 e in the median, and by about 0.3 e at most, in perchlorates, where our DFT code's match a calculation with all the electrons."}, "notes": ["A Bader charge is not an oxidation state: in a salt it's usually smaller, and in an alloy it also counts how the atoms share the space.", "Our own script averages the atoms' charges, and gives any maximum of the density on a bond between two like atoms of a non-metal or metalloid to those atoms.", "The remaining notes are on the crystal's structure and ground state.", "A crystal with this formula and space group has been made, but this one began from another, predicted structure, and needn't have the same arrangement of atoms.", "r²SCAN puts Cu's and Ag's filled d levels too high, so such a compound's gap is typically 0.6 to 1.1 eV too narrow, and can close."], "values": {"mean_charges_e": {"Ag": 0.36, "In": 1.46, "S": -0.91}, "mean_basin_volumes_Å3": {"Ag": 28.5, "In": 15.0, "S": 26.3}}, "structure": {"cell": {"a": 3.852, "c": 22.443}, "sites": [["Ag", "3a", 0, 0, 0], ["In", "3b", 0, 0, 0.5], ["S", "6c", 0, 0, 0.1046]], "relaxed_in": "r²SCAN", "starting_structure": "a calculated one from the Alexandria database"}, "ground_state": {"method": "r²SCAN", "program": "our DFT code", "energy_above_hull_meV_per_atom": 43, "magnetic_order": "none"}, "notes_on_the_results": {"notes": ["The remaining notes are on the crystal's structure and ground state.", "The crystal lies 43 meV per atom above another structure of this formula, a measured one (COD 1509402) in space group I-42d."]}, "run_times": {"this_property": ["Our DFT code, r²SCAN single point with Bader charges (4 atoms, 400 k-points): 6 s on 4 vCPUs (AMD EPYC)."]}}